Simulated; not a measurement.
{"formula": "WMoS4", "space_group": "P-6m2", "property": "point defect", "of": {"defect": "Mo vacancy"}, "method": {"name": "HSE06 supercell at one k-point, with the atoms held where r²SCAN+rVV10 left them after a search in PBEsol, and corrected for its size", "program": "VASP 6.6.1, with our DFT code for the band gap and the permittivities, and pydefect 0.10.1 for the correction", "known_error": "This sort of defect wasn't checked systematically, but donors' levels deeper than 0.1 eV were 0.3 eV from measured ones on average, and anion vacancies' 0.5 eV."}, "notes": ["Charges from +2 to −4 were calculated, in a supercell of 54 atoms whose images lie 9.5 Å apart. There, at one mean-value k-point, away from Γ, VASP relaxed 49 defect structures with PBEsol, and then, with r²SCAN+rVV10, the best at each charge that the defect held. A relaxation stops, often at its first step in the second functional, once it is predicted to gain under 4 meV more in the first or 8 meV in the second, and that gain is counted. One that runs out of steps may have up to 50 meV left. The size correction (after Kumagai and Oba) uses a static permittivity of 5.6 to 14.1 by axis.", "Each charge's spin was chosen at a k-point that splits degenerate levels, and in PBEsol unless another came close there, so a higher one may be the true one."], "caution": "Some of these results are doubtful; see the notes after them.", "values": {"host_band_gap_eV": 1.37, "stable_charges": null, "transition_levels": [{"charges": "0/-1", "above_valence_band_eV": null, "below_conduction_band_eV": null}, {"charges": "-1/-2", "above_valence_band_eV": null, "below_conduction_band_eV": null}]}, "structure": {"cell": {"a": 3.171, "c": 12.464}, "sites": [["W", "1a", 0, 0, 0], ["Mo", "1d", "1/3", "2/3", 0.5], ["S", "2g", 0, 0, 0.3751], ["S", "2h", "1/3", "2/3", 0.1253]], "relaxed_in": "r²SCAN+rVV10", "starting_structure": "a calculated one from the Alexandria database"}, "ground_state": {"method": "r²SCAN+rVV10", "program": "our DFT code", "energy_above_hull_meV_per_atom": 0, "magnetic_order": "none"}, "notes_on_the_results": {"notes": ["VASP then ran HSE06 on five of the defect's structures and on the perfect cell, with the atoms held. Those are the states that were stable in r²SCAN or might become so, and the hybrid hasn't tested any other charge. The valence-band top is the perfect cell's highest level, moved by r²SCAN's step from its k-point to the true top, and the gap of 1.4 eV is HSE06's by our DFT code. These values leave out spin–orbit coupling, which narrows the ground state's gap by 0.02 eV.", "The study in r²SCAN has these doubts. At a charge of −1 the search missed a lower structure, that of the next charge, so its energy and levels aren't settled. That charge may be the lowest in mid-gap, so the energy there isn't settled. The hybrid ran only on its structures, so a level beside a charge of −1 isn't settled here either.", "As the Fermi level rises through the gap, the defect's charge seems to go from 0 to −1, then −2. (0/−1) isn't settled, and came out 0.40 eV above the valence-band top and 0.96 eV below the conduction-band bottom. (−1/−2) isn't settled, and came out 1.24 eV above the valence-band top and 0.13 eV below the conduction-band bottom. No positive state was found to be stable in the gap (though the crossing (+1/0) lies only 0.26 eV inside the valence band).", "Counting from the valence-band top, the study from r²SCAN+rVV10's energies, in the same gap, has (0/−1) at 0.44 eV; (−1/−2) at 0.81 eV. Not all of that study's levels are settled.", "At a charge of −2, with two unpaired electrons and 60% of the atoms' spin on three Mo, its 6 nearest S (at first 2.40 Å away) move about 0.05 Å outwards. At a charge of −1, with one unpaired electron and 57% of the atoms' spin on three Mo, its 6 nearest S (at first 2.40 Å away) move by up to 0.1 Å outwards and 0.7 Å inwards, and two S have formed a bond of 2.08 Å. At a charge of 0, its 6 nearest S (at first 2.40 Å away) move by up to 0.6 Å inwards, and two S have formed a bond of 2.09 Å.", "At a charge of −2 or above, the vacancy's holes can bond the anions around it in many ways. So further starting structures brought those anions together, or moved one towards the empty site. The most promising new structures, if any, were also relaxed in r²SCAN+rVV10, and count where it finds them clearly lower. A still lower one isn't ruled out. That near the conduction-band bottom, and at so high a charge, (−1/−2) may not lie in the gap at all, given the error of the correction for the cell's size.", "The remaining notes are on the crystal's structure and ground state.", "The crystal's relaxation began in space group P3m1 with 6 atoms in the primitive cell, and ended within 0.03 Å of the higher symmetry of space group P-6m2.", "At its size, the gap in r²SCAN+rVV10 is typically 20 to 40% too narrow, by our tests, and can be under half the real one."]}, "run_times": {"this_property": ["Our DFT code, r²SCAN single point, 2 runs (6 atoms): 5 s (98 k-points) and 8 s (432 k-points) on 4 vCPUs (AMD EPYC).", "Our DFT code, r²SCAN single point with band energies, 3 runs (6 atoms, 225 k-points): from 5 s (bands at 17 k-points) to 13 s (bands at 179 k-points) on 4 vCPUs (AMD EPYC), summing to 24 s.", "Our DFT code, HSE06 single point with band energies (6 atoms, 225 k-points, bands at 1 k-point): 37 s on 16 vCPUs (AMD EPYC).", "Our DFT code, HSE06 single point (6 atoms, 225 k-points): 27 s on 16 vCPUs (AMD EPYC).", "Our DFT code, r²SCAN DFPT Γ-point phonons, permittivity and Born charges with their ground state (6 atoms, 225 k-points, 4,704-point non-uniform k-mesh for the field's response in a reduced basis): 7.6 min on 16 vCPUs (AMD EPYC).", "pydefect, finite-size charge corrections, 51 runs: 2 to 4 s each on 4 vCPUs (AMD EPYC), summing to 2.3 min.", "Its runs, timed or not, include those on the perfect crystal, and the semilocal search for the defect's structures."]}}